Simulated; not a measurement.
{"formula": "Sr3Cr2NbO9", "space_group": "P-3m1", "property": "band gap and magnetic moments under pressure", "method": {"name": "r²SCAN+U (U = 1 eV on Cr), from cells of slightly less and more volume with the shape and atoms relaxed, at 0 K", "program": "dft", "known_error": "In our tests of r²SCAN on nine mostly stiff crystals without moments, the gap's dE/d ln V was on average 1.0 eV from the measured one and its dE/dP 7 meV per GPa, though a soft crystal's error per GPa can be many times that, and those tests say nothing of a magnet's slopes."}, "notes": ["The remaining notes are on the crystal's structure and ground state.", "r²SCAN+U can choose the wrong magnetic order, or give one to a crystal that really has none."], "caution": "Some of these results are doubtful; see the notes after them.", "values": {"gap_slope_with_pressure_meV_per_GPa": -0.5, "gap_slope_with_log_volume_eV": 0.08, "least_direct_gap_slope_with_log_volume_eV": -0.16, "log_moment_slope_with_log_volume": 0.47, "hydrostatic_bulk_modulus_GPa": 183}, "structure": {"cell": {"a": 5.513, "c": 6.769}, "sites": [["Sr", "1a", 0, 0, 0], ["Sr", "2d", "1/3", "2/3", 0.322], ["Cr", "2d", "1/3", "2/3", 0.8425], ["Nb", "1b", 0, 0, 0.5], ["O", "3e", 0.5, 0, 0], ["O", "6i", 0.1683, 0.8317, 0.669]], "relaxed_in": "r²SCAN+U (U = 1 eV on Cr)", "starting_structure": "a calculated one from the Alexandria database"}, "ground_state": {"method": "r²SCAN+U", "program": "dft", "energy_above_hull_meV_per_atom": 17, "band_gap_eV": 0.27, "magnetic_order": "antiferromagnetic"}, "notes_on_the_results": {"notes": ["With 1% less and more volume (steps of 0.01 in ln V), and the shape and atoms relaxed, in the same magnetic order, the pressure changes by +1.87 and −1.78 GPa, which is a bulk modulus of 183 GPa. Each 1% of volume changes a by 0.33% and c by 0.33%.", "The r²SCAN+U gap changes by −1 meV when squeezed and by 0 meV when stretched, so dE/d ln V is 0.08 eV and dE/dP is −0.5 meV per GPa.", "The least direct gap changes by +1 meV when squeezed and by −2 meV when stretched, so its dE/d ln V is −0.16 eV and its dE/dP is 0.9 meV per GPa.", "The integral of the spin density's size, which is 0.36 μB per atom, changes by −0.46% when squeezed and by +0.47% when stretched, so d ln m/d ln V is 0.47.", "Its elastic constants didn't settle whether the structure is mechanically stable, and these results are for it with its symmetry kept.", "A slope of under 1 eV in the volume is within the method's error, so even its sign is unsure.", "The remaining notes are on the crystal's structure and ground state.", "The pattern of the opposed spins is in doubt, since the order that was lowest in rougher runs seems to lack a change of structure by which the ground state gained.", "In its magnetic order, a distortion strains the crystal by up to 1.0% and shifts atoms by up to 0.05 Å, which is averaged out in the structure that is given.", "In our tests on oxides of tetravalent or pentavalent Cr, so narrow a gap in r²SCAN with a U was typically a quarter of HSE06's. So it may be several times too narrow, though the only one that we could set against measurement was too wide."]}, "run_times": {"this_property": ["r²SCAN+U relaxation in a fixed cell, 9 runs (30 atoms, 120 k-points, spin-polarised): from 68 s (1 step) to 6.8 min (8 steps) on 16 vCPUs (AMD EPYC), summing to 24 min.", "r²SCAN+U single point with band energies, 3 runs (30 atoms, 120 k-points, spin-polarised): from 1.8 min (bands at 198 k-points) to 2.1 min (bands at 219 k-points) on 16 vCPUs (AMD EPYC), summing to 5.8 min.", "Together these used 7.8 vCPU-hours."]}}